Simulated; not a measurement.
{"step": "Mo(NH3)F3* → Mo(NH3)F2* + F*", "face": "β-Mo₂N(001)", "about": "Part of a network of reactions for the thermal atomic layer deposition of Mo2N on itself. The slab was cut from the crystal at rev-vdW-DF2's lattice (a = 4.244, c = 7.987 Å), and is 10.3 Å thick, with its lowest 67% of atoms held and Mo and N outermost. In rev-vdW-DF2 it had the lowest surface energy of 12 endings with the film's own formula, of 8 low-index faces that aren't polar, each in its smallest cell. In rev-vdW-DF2's tests of this slab with Cl, CO and an adatom, a finer k-mesh than the energies' moved an energy of adsorption by up to 0.03 eV (1.3%), a wider cell (where the site was the same) by 0.01 eV (0.4%), and more held layers by 0.01 eV (0.6%), where the percentages are of those energies' mean size. In rev-vdW-DF2 3.5% of the bulk crystal's phonon modes are imaginary, down to 125i cm⁻¹, so it may distort, though this slab didn't. By that functional's static energies this ending would take up more N wherever the film is stable, so a lone fragment here binds to a face that would probably be partly covered. Vibrations are taken on a rigid slab, so by the reduced mass the stretch of a bond to one of its N, other than H's, can be a quarter or more too low. The film is taken to be this form of the crystal, though it may grow in another, or be amorphous.", "method": "Plane-wave PAW DFT in our DFT code. rev-vdW-DF2 made the structures and vibrations, from starts that learned potentials proposed, and r²SCAN+rVV10, optB88-vdW and RPBE are single points on those structures. optB88-vdW is close kin to rev-vdW-DF2, so their agreement shows little, and RPBE has no dispersion, so it binds large fragments too weakly. A star marks what is adsorbed. Each fragment is alone in its cell on a clean face, where a film that grows is crowded and rough. Energies are electronic, with no zero-point energy unless they say so. The slab is Mo72N36, with its lowest 72 atoms held, in a cell of 1.08 nm² by 27.5 Å, with a dipole correction. Its k-mesh is 2×2 shifted for structures and 3×3 shifted for energies, which are extrapolated from a Gaussian smearing of 0.2 eV. Each energy had a search for lower electronic states. rev-vdW-DF2's also tested for a magnet, and the other methods have spin only where it found one. Wavenumbers are with the slab held still, so by the reduced mass the stretch of a bond to one of its atoms is too low, by up to about half where that atom is much the lighter. Reactants and products are each at their lowest found, and apart, from runs that aren't among those timed here. Atoms count as bonded within 1.22 times the sum of their covalent radii plus 0.1 Å, and hollows of different stacking aren't told apart.", "search": "The learned potential PET-MAD began 18 scans and 40 guesses with the bonds half made, and refined the lowest, which it also tried at 24 other places. Another learned potential climbed from 32 copies of the lowest tops. DFT tried 3 of the lowest paths, and a lower one may exist. Moves between sites and conformers are taken to be faster than the step. One calculator jumped between all these structures, which is the likely cause of any warning on its trajectory's energy.", "known_errors": ["Against 15 barriers of small molecules on Ru, Rh, Ir and NiAl, derived from measurements (three are those of functionals that match molecular beams, one of them RPBE), the mean absolute error was 0.41 eV (46% of the mean size) in rev-vdW-DF2, 0.50 (55%) in r²SCAN+rVV10, 0.35 (39%) in optB88-vdW and 0.16 (18%) in RPBE. On average rev-vdW-DF2 put the 7 from the gas 0.56 eV (77%) too low, the 5 splittings on the surface 0.29 eV (31%) too low and the 3 recombinations 0.28 eV (22%) too high. In rev-vdW-DF2, 29 differences between them of over 0.2 eV (0.87 on average) were 58% off, and 86% had the right sign. So rev-vdW-DF2 missed our pass mark (0.2 eV and 25%, with differences under 50% off and 85% right in sign). RPBE met it. Trends between faces are barely tested. No measured case had a halogen, a precursor or a large ligand, or was on Mo or a silicide.", "In all 26 whole reactions that were checked against tabulated enthalpies (of metal halides, carbonyls and RuO₄), all four methods put the way from the gaseous precursor to the film too far uphill, by a mean 1.6 to 1.9 eV a molecule (47% to 57% of the mean size). Their spread doesn't show this error, and how it's shared among the steps is unknown.", "A random 162 steps were searched again on PET-MAD alone, about three times as hard and from another seed. In rev-vdW-DF2 its top was over 0.1 eV lower (about 14% of a typical barrier) in 24, and that much higher in 11. Only 10 of the lower ones were converged saddles that lead to the products, and those were at most 0.5 eV lower.", "As a test of the program alone, VASP made r²SCAN+rVV10 single points on the same structures for 1099 steps of smaller fragments without spin. Its barriers differed from our DFT code's by a mean 0.004 eV (0.6% of their mean size), and by at most 0.03."], "outcome": "The top is a saddle that was converged on DFT's forces, with a negative curvature along its mode. DFT relaxations from its two sides gave the structures before and after it. Those could stop at 0.05 eV/Å, so either may be a shelf and no true minimum.", "top_above_the_reactants_eV": {"rev-vdW-DF2": 0.35, "r²SCAN+rVV10": 0.39, "optB88-vdW": 0.33, "RPBE": 0.31, "range": "0.08 eV, 23% of their mean size (0.06 eV without RPBE)"}, "reaction_energy_eV": {"rev-vdW-DF2": -0.08, "r²SCAN+rVV10": -0.04, "optB88-vdW": -0.09, "RPBE": -0.17, "range": "0.13 eV, of values near zero (0.05 eV without RPBE)", "signs": "agree"}, "rates": {"about": "By transition-state theory, at kT/h over the highest in free energy of the top and the two sides, with no tunnelling, diffusion or count of equivalent paths. Where two fragments meet, a constant is per site, and is to be multiplied by both coverages. The adsorbate's atoms vibrate harmonically on a rigid slab, with imaginary modes and those under 50 cm⁻¹ raised to that, which understates the entropy of what is loosely bound.", "°C": [200, 300, 400], "forward": {"rev-vdW-DF2_zero_point_change_to_the_top_eV": -0.02, "rev-vdW-DF2_prefactor_over_the_top_at_300_°C_per_s": "4.9e+12", "log10_rate_constant_per_s": {"rev-vdW-DF2": [9.2, 9.8, 10.2], "r²SCAN+rVV10": [8.7, 9.4, 9.9], "optB88-vdW": [9.3, 9.9, 10.4], "RPBE": [9.6, 10.1, 10.5], "range": [0.9, 0.7, 0.6], "range_without_RPBE": [0.6, 0.5, 0.5]}}, "backward": {"rev-vdW-DF2_zero_point_change_to_the_top_eV": -0.01, "rev-vdW-DF2_prefactor_over_the_top_at_300_°C_per_s": "5.1e+12", "log10_rate_constant_per_s": {"rev-vdW-DF2": [8.3, 9.1, 9.7], "r²SCAN+rVV10": [8.2, 9.0, 9.6], "optB88-vdW": [8.4, 9.1, 9.7], "RPBE": [7.7, 8.6, 9.2], "range": [0.7, 0.5, 0.5], "range_without_RPBE": [0.2, 0.1, 0.1]}}}, "in_rev-vdW-DF2": {"apart": {"Mo(NH3)F3*": "Mo to 4 Mo; F to 1 Mo (×3)", "Mo(NH3)F2*": "Mo to 4 Mo; F to 1 Mo (×2)", "F*": "F to 1 Mo"}, "along_the_path": {"before": {"eV_against_the_top_on_the_structures_mesh": -0.35, "parting_Mo1–F4_Å": 2.37, "bonded": "Mo to 4 Mo; F to 1 Mo (×3)"}, "top": {"eV_against_the_top_on_the_structures_mesh": 0.0, "parting_Mo1–F4_Å": 3.64, "bonded": "Mo to 4 Mo; F to 1 Mo (×3)"}, "after": {"eV_against_the_top_on_the_structures_mesh": -0.45, "parting_Mo1–F4_Å": 5.08, "bonded": "Mo to 4 Mo; F to 1 Mo (×3)"}}, "at_the_top": {"bonds_to_the_slab_Å": {"Mo1–Mo(s)": [2.29, 2.74, 2.76, 3.08], "F2–Mo(s)": [2.13], "F3–Mo(s)": [2.13], "F4–Mo(s)": [2.06]}, "own_bonds_Å": {"Mo1–F2": 2.05, "Mo1–F3": 2.05, "Mo1–N5": 2.25, "N5–H6": 1.02, "N5–H7": 1.02, "N5–H8": 1.02}, "bader_charge_e": -1.11, "bader_charges_e": {"Mo1": 0.89, "F2": -0.7, "F3": -0.7, "F4": -0.72, "N5": -1.04, "H6": 0.39, "H7": 0.39, "H8": 0.39}, "work_function_eV": {"clean": 4.15, "with_it": 3.27}, "d_band_centre_of_the_bonded_atoms_when_clean_eV": -0.3, "largest_move_of_a_slab_atom_Å": 0.27, "wavenumbers_cm-1": "104i 39 68 84 127 134 158 188 191 223 317 322 365 385 441 466 540 598 1149 1587 1601 3340 3449 3452", "structure_Å": "Mo1 0.00 0.00 1.50; F2 1.25 -1.58 1.89; F3 -1.57 1.26 1.87; F4 -2.86 -2.25 1.49; N5 0.64 0.61 3.57; H6 1.23 1.44 3.49; H7 -0.15 0.83 4.18; H8 1.20 -0.13 4.01; Mo(s) 1.16 1.14 -0.11; Mo(s) -1.83 -1.77 -0.23; Mo(s) 1.12 -1.82 -0.23; Mo(s) -1.76 1.21 -0.25"}}, "run_times": ["a search for a fragment's poses with the learned potential PET-MAD (116 atoms): 1,133 s on 16 vCPUs (AMD EPYC).", "a search for a step's saddles with the learned potential PET-MAD (116 atoms): 1,269 s on 16 vCPUs (AMD EPYC).", "rev-vdW-DF2 search for a saddle and its ends in our DFT code, with the learned potential PET-MAD choosing the steps, 2 runs (116 atoms): 1,103 to 2,949 s each on 16 vCPUs (AMD EPYC, Intel Xeon).", "rev-vdW-DF2 relaxation of a slab in our DFT code (108 atoms): 56 s on 16 vCPUs (AMD EPYC).", "rev-vdW-DF2 single point on a slab in our DFT code, with a search for lower electronic states, 3 runs (108 to 116 atoms): 31 to 1,487 s each on 16 vCPUs (AMD EPYC, Intel Xeon).", "r²SCAN+rVV10 single point on a slab in our DFT code, with a search for lower electronic states, 2 runs (108 to 116 atoms): 227 to 272 s each on 16 vCPUs (AMD EPYC).", "optB88-vdW single point on a slab in our DFT code, with a search for lower electronic states, 2 runs (108 to 116 atoms): 95 to 110 s each on 16 vCPUs (AMD EPYC, Intel Xeon).", "RPBE single point on a slab in our DFT code, with a search for lower electronic states, 2 runs (108 to 116 atoms): 122 to 145 s each on 16 vCPUs (Intel Xeon).", "searches for saddles and their ends with a learned potential, and not DFT (116 atoms): 37 s on one shared H100.", "rev-vdW-DF2 force constants of an adsorbate by finite differences in our DFT code, 2 runs (116 atoms): 497 to 597 s each on 16 vCPUs (AMD EPYC)."]}